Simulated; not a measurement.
{"reaction": "Sn(OMe)2 → SnH(OMe) + HCHO", "what": "β-Hydride elimination from OMe in dimethoxotin, in the gas", "ligands": {"OMe": "methoxo"}, "about": "Each species is calculated as one uncharged molecule in vacuum, in its lowest form found, whatever its form in a real solid, liquid or vapour. Molecules are chosen to fill series, and some have never been made.", "series": ["β-Hydride elimination from OMe in M(OMe)2, in the gas", "β-Hydride elimination from X in SnX2, in the gas"], "method": {"program": "The DFT code, in Gaussian basis sets, with all electrons and scalar relativity (X2C).", "structures": "Shapes, conformers and spins were searched with the learned potential OrbMol-v2. The lowest few of each spin were then relaxed in PBE0-D3(BJ), which also gave the harmonic vibrations. That used x2c-TZVPPall on C and H, and the energies' basis on other atoms.", "energies": "Single points on those structures, each with a search for lower electronic states, in x2c-TZVPPall (quadruple zeta from K on) with added diffuse functions, and with no counterpoise correction. Open shells are unrestricted, and so is a singlet where that lowers it. Each species has the spin that is lowest in ωB97M-V, which is the main method. ωB97M(2) is a double hybrid.", "CCSD(T)": "On restricted Hartree–Fock orbitals, in x2c-TZVPPall, plus MP2's change on going to x2c-QZVPPall with added diffuse functions. Hf to Hg instead have cc-pwCVTZ-PP and cc-pwCVQZ-PP, with core potentials. The valence is correlated, with any shells just under it, and the rest is frozen. It isn't extrapolated to a complete basis.", "thermal_terms": "An ideal gas at 1 bar, of rigid rotors with PBE0-D3(BJ)'s unscaled harmonic vibrations. The entropy of modes under about 100 cm⁻¹ is damped by Grimme's formula. Only one conformer counts, so entropies and free energies of floppy molecules are rough. All the methods share these terms, and the spin–orbit shift.", "charges_and_bond_orders": "Intrinsic charges and spin populations come from the DFT code's own form of intrinsic atomic orbitals, and bond orders are Wiberg–Mayer indices in similar orbitals.", "spin_orbit_coupling": "Its shift is that of self-consistent two-component PBE0, in a triple-zeta basis with spin–orbit core potentials on heavy atoms. A light degenerate radical has its first-order lowering instead, and a free F, Cl or Br atom has its hydride's shift plus that lowering (an atom's from the DFT code's built-in PBE atom)."}, "check_against_measurements": "This kind of step is unchecked, as the check had no such case. On 16 measured enthalpies of reductive elimination (of H2, CH4, SiH4 or a halogen, mostly from groups 13 and 14), ωB97M-V is off by a mean of 11 kJ/mol (3.7%), and passes the marks that were set beforehand.", "check_of_the_search": "Of 139 random reactions that were searched again, with 2.5 times the effort and other random starts, 0 of 263 species and 2 of 32 saddles came out over 4 kJ/mol lower. The largest fall in a barrier was 41 kJ/mol (13%). The reaction enthalpies moved by a mean of 0.1 kJ/mol (0.04%). That leaves out 1 whose repeat hadn't ended.", "products_less_reactants": {"enthalpy_at_298_K_kJ_per_mol": {"ωB97M-V": 171.8, "PBE0-D3(BJ)": 179.7, "r²SCAN-D4": 184.6, "ωB97M(2)": 175.7, "CCSD(T)": 171.4}, "agreement": "The 5 values agree on its sign. They span 13 kJ/mol, or 8% of ωB97M-V's.", "its_parts_kJ_per_mol": {"ωB97M-V electronic energy": 194.4, "spin–orbit shift": -0.6, "PBE0-D3(BJ) zero-point energy": -23.7, "heating to 298 K": 1.7}, "PBE0-D3(BJ)_entropy_at_298_K_J_per_mol_K": 146, "ωB97M-V_Gibbs_energy_at_1_bar_kJ_per_mol": {"298 K": 128, "500 K": 97, "700 K": 65}, "D3(BJ)_dispersion's_part_of_PBE0's_value_kJ_per_mol": 6.0}, "barrier": {"path": "One step, in the reactant's spin, in which a hydrogen moves from the ligand's β carbon to the centre, through a four-membered ring. No other mechanism was searched, and one may be faster.", "search": "It's the lowest found in 24 tries with the learned potential OrbMol-v2, refined in PBE0-D3(BJ). It was followed downhill to both sides in PBE0-D3(BJ) too.", "check_against_measurements": "This reaction counts as unchecked, as the check had too few cases like it. A check on 9 measured activation energies (of β-hydride elimination from alkyls of B, Al and Ga, and of the decay of SiH4, Si2H6 and GeH4) missed its marks, as only 5 gave a saddle in PBE0. With ωB97M-V added for such saddles, 9 of the same cases give one, and ωB97M-V is off by a mean of 10 kJ/mol (6.3%), and most on Si2H6, whose saddle lies under its products. Its changes between like molecules are 83% off, and too few are clear for a verdict.", "notes": ["In enthalpy the saddle lies below the separate products, so parting those takes more than this barrier."], "from_the_separate_reactants_to_the_saddle_without_tunnelling": {"enthalpy_at_298_K_kJ_per_mol": {"ωB97M-V": 142.7, "PBE0-D3(BJ)": 148.6, "r²SCAN-D4": 148.1, "ωB97M(2)": 148.7, "CCSD(T)": 145.6}, "agreement": "The 5 values agree on its sign. They span 6 kJ/mol, or 4% of ωB97M-V's.", "its_parts_kJ_per_mol": {"ωB97M-V electronic energy": 161.5, "spin–orbit shift": -0.2, "PBE0-D3(BJ) zero-point energy": -18.2, "heating to 298 K": -0.3}, "PBE0-D3(BJ)_entropy_at_298_K_J_per_mol_K": 2, "ωB97M-V_Gibbs_energy_at_1_bar_kJ_per_mol": {"298 K": 142, "500 K": 141, "700 K": 140}, "D3(BJ)_dispersion's_part_of_PBE0's_value_kJ_per_mol": -1.7}, "saddle_in_PBE0-D3(BJ)": {"imaginary_wavenumber_cm⁻¹": 171, "breaking": [{"bond": "C–H", "length_Å": 2.569, "order": 0.03}, {"bond": "Sn–O", "length_Å": 2.493, "order": 0.22}], "forming": [{"bond": "Sn–H", "length_Å": 1.819, "order": 0.86}], "moving_hydrogen's_intrinsic_charge_e": -0.23, "centre's_intrinsic_charge_e": 0.69, "atoms_Å": "Sn 0.000 0.000 0.000; C 1.115 2.832 0.138; O 0.132 1.953 -0.325; H 0.701 3.514 0.893; H 1.489 3.448 -0.687; H 1.974 2.310 0.582; C 0.160 0.599 2.965; O -0.822 0.252 2.340; H 0.470 0.056 3.872; H 1.567 -0.065 0.921; H 0.753 1.478 2.676"}}, "rates": {"method": "Transition-state theory for this one path, with no tunnelling or recrossing. It's capped where the step or its reverse would outrun the collisions of hard spheres 5 Å across. It's the forward rate alone, in the high-pressure limit, so a small molecule at a reactor's pressure can be far slower, and a surface far faster. The rates aren't checked against measurements, and an error of 10 kJ/mol changes one 8-fold at 300 °C. The methods share their entropies, whose error can be tenfold too, and isn't in the spread.", "200 °C": {"log10_of_the_rate_per_s": {"ωB97M-V": -2.6, "PBE0-D3(BJ)": -3.3, "r²SCAN-D4": -3.2, "ωB97M(2)": -3.3, "CCSD(T)": -2.9}, "spread_across_methods_in_powers_of_ten": 0.7, "in_ωB97M-V": {"set_by": "the saddle", "ΔH_kJ_per_mol": 143, "log10_of_the_prefactor_of_exp(−ΔH/RT)_per_s": 13.2}}, "300 °C": {"log10_of_the_rate_per_s": {"ωB97M-V": 0.2, "PBE0-D3(BJ)": -0.3, "r²SCAN-D4": -0.2, "ωB97M(2)": -0.3, "CCSD(T)": 0.0}, "spread_across_methods_in_powers_of_ten": 0.5, "in_ωB97M-V": {"set_by": "the saddle", "ΔH_kJ_per_mol": 143, "log10_of_the_prefactor_of_exp(−ΔH/RT)_per_s": 13.3}}, "400 °C": {"log10_of_the_rate_per_s": {"ωB97M-V": 2.3, "PBE0-D3(BJ)": 1.8, "r²SCAN-D4": 1.8, "ωB97M(2)": 1.8, "CCSD(T)": 2.0}, "spread_across_methods_in_powers_of_ten": 0.5, "in_ωB97M-V": {"set_by": "the saddle", "ΔH_kJ_per_mol": 143, "log10_of_the_prefactor_of_exp(−ΔH/RT)_per_s": 13.3}}}, "species": [{"species": "Sn(OMe)2", "name": "dimethoxotin", "formula": "C2H6O2Sn", "spin": "singlet", "spins_tried": ["singlet", "triplet"], "starts_relaxed": {"by the learned potential": 38, "by DFT, until clearly higher": 3}, "in_PBE0-D3(BJ)": {"bonds_to_the_centre": [{"ligand": "OMe", "count": 1, "distances_Å": {"Sn–O": 1.964}, "bond_order": 0.88, "relaxed_force_constant_N_per_m": 308, "ligand's_intrinsic_charge_e": -0.47}, {"ligand": "OMe", "count": 1, "distances_Å": {"Sn–O": 1.986}, "bond_order": 0.81, "relaxed_force_constant_N_per_m": 283, "ligand's_intrinsic_charge_e": -0.49}], "angles_degrees": {"O–Sn–O": [95]}, "centre's_charge_e": {"intrinsic": 0.96, "Bader": 1.31}, "dipole_moment_D": 1.76, "highest_filled_level_eV": -7.3, "orbital_gap_eV": 5.33, "zero_point_energy_kJ_per_mol": 216.4, "entropy_at_298_K_J_per_mol_K": 377, "strongest_harmonic_infrared_bands_[cm⁻¹,km/mol]": [[516, 114], [1107, 282], [1124, 176], [2974, 115], [3011, 98]], "atoms_Å": "Sn 0.000 0.000 0.000; C 1.277 2.734 -0.376; O 0.556 1.649 -0.910; H 1.536 2.589 0.677; H 0.683 3.649 -0.466; H 2.201 2.876 -0.945; C 0.763 -0.305 2.898; O 0.801 0.494 1.749; H 0.232 -1.257 2.752; H 1.780 -0.544 3.227; H 0.264 0.228 3.714"}}, {"species": "SnH(OMe)", "name": "hydrido(methoxo)tin", "formula": "CH4OSn", "spin": "singlet", "spins_tried": ["singlet", "triplet"], "starts_relaxed": {"by the learned potential": 38, "by DFT, until clearly higher": 8}, "in_PBE0-D3(BJ)": {"bonds_to_the_centre": [{"ligand": "H", "count": 1, "distances_Å": {"Sn–H": 1.796}, "bond_order": 0.93, "relaxed_force_constant_N_per_m": 161, "ligand's_intrinsic_charge_e": -0.2}, {"ligand": "OMe", "count": 1, "distances_Å": {"Sn–O": 1.971}, "bond_order": 0.91, "relaxed_force_constant_N_per_m": 309, "ligand's_intrinsic_charge_e": -0.45}], "angles_degrees": {"H–Sn–O": [93]}, "centre's_charge_e": {"intrinsic": 0.65, "Bader": 1.08}, "dipole_moment_D": 0.92, "highest_filled_level_eV": -6.8, "orbital_gap_eV": 4.35, "zero_point_energy_kJ_per_mol": 122.7, "entropy_at_298_K_J_per_mol_K": 304, "strongest_harmonic_infrared_bands_[cm⁻¹,km/mol]": [[529, 90], [638, 43], [1120, 193], [1658, 476], [2994, 85]], "atoms_Å": "Sn 0.000 0.000 0.000; H -0.508 -1.248 1.188; C 0.588 1.058 2.786; O 0.615 1.247 1.397; H 0.171 0.083 3.067; H -0.016 1.841 3.257; H 1.603 1.130 3.192"}}, {"species": "HCHO", "name": "formaldehyde", "formula": "CH2O", "smiles": "C=O", "spin": "singlet"}], "run_times": ["search over shapes, conformers and spins, with the learned potential OrbMol-v2, 3 runs (4 to 11 atoms): 12 to 59 s each on 4 vCPUs (AMD EPYC, Intel Xeon).", "PBE0-D3(BJ) relaxations and vibrations, in the DFT code, 3 runs (4 to 11 atoms): 8 to 373 s each on 4 vCPUs (AMD EPYC).", "single points in four functionals, with PBE0's charges and bond orders, in the DFT code, 4 runs (4 to 11 atoms): 11 to 114 s each on 4 vCPUs (AMD EPYC).", "PBE0 single points without and with spin–orbit coupling, in the DFT code, 4 runs (4 to 11 atoms): 3 to 11 s each on 4 vCPUs (AMD EPYC).", "CCSD(T) in a triple-zeta basis, and MP2 in a quadruple-zeta one, in the DFT code, 2 runs (11 atoms): 51 to 52 s each on 16 vCPUs (AMD EPYC).", "CCSD(T) in a triple-zeta basis, and MP2 in a quadruple-zeta one, in the DFT code (7 atoms): 22 s on 8 vCPUs (AMD EPYC).", "CCSD(T) in a triple-zeta basis, and MP2 in a quadruple-zeta one, in the DFT code (4 atoms): 4 s on 4 vCPUs (AMD EPYC).", "search for the saddle point, with the learned potential OrbMol-v2 (11 atoms): 139 s on 4 vCPUs (AMD EPYC).", "PBE0-D3(BJ) saddle search and vibrations, in the DFT code (11 atoms): 347 s on 4 vCPUs (AMD EPYC)."]}